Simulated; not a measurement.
{"formula": "CoI2", "space_group": "P-3m1", "property": "the gap and the moments in a hybrid functional", "method": {"name": "a hybrid functional, starting from the crystal as relaxed in r²SCAN+U+rVV10 (U = 2.3 eV on Co)", "program": "dft", "settings": {"hybrid": "r2SCANh"}, "run_in": "r²SCANh", "as_run": ["The DFT code calculated the crystal as relaxed in r²SCAN+U+rVV10, with no atom moved and in its magnetic order, in r²SCANh, which has 10% exact exchange at every range, with the rest of exchange and correlation from r²SCAN."], "in_general": "Bands and any moments are made self-consistent in the hybrid from the ground state's magnetic order, with atoms held and without spin–orbit coupling. The less a crystal screens, the more exact exchange it needs. In our tests against 125 nonmagnetic solids' measured gaps, HSE06 was mostly nearer where PBE0 gave under 5 eV, which averaged 0.5 too wide. PBE0 was nearer above. Beyond 6.5 eV both fell short. The DFT code gives the levels and the moments, and our own scripts find the band edges among them.", "caveats": ["Spin–orbit coupling, which is left out, may narrow this gap. In our tests on 207 iodides, pooled over methods from PBE and r²SCAN to hybrids and G₀W₀, it took 0.2 eV off the gap in the median, and up to 0.5."]}, "values": {"band_gap_by_r²SCANh_in_eV": 2.31}, "structure": {"cell": {"a": 4.039, "c": 6.642}, "sites": [["Co", "1a", 0, 0, 0], ["I", "2d", "1/3", "2/3", 0.2357]], "relaxed_in": "r²SCAN+U+rVV10 (U = 2.3 eV on Co)", "starting_structure": "a calculated one from the Materials Project"}, "notes_on_the_results": {"notes": ["The DFT code calculated the crystal as relaxed in r²SCAN+U+rVV10, with no atom moved and in its magnetic order, in r²SCANh, which has 10% exact exchange at every range, with the rest of exchange and correlation from r²SCAN.", "Band gap (r²SCANh): 2.31 eV, indirect. The least direct gap is 2.32 eV. That is in the zone of the magnetic cell, which is twice as large as the crystal's primitive cell and folds its bands. Spin–orbit coupling, which is left out, may narrow this gap. In our tests on 207 iodides, pooled over methods from PBE and r²SCAN to hybrids and G₀W₀, it took 0.2 eV off the gap in the median, and up to 0.5. r²SCAN+U+rVV10's own gap is 2.00 eV, and its least direct gap is 2.02 eV.", "Moments in r²SCANh: Co 2.61 (2.62 before) μB, with a net moment of 0.00 μB per formula unit."]}, "run_times": {"this_calculation": ["r²SCANh single point with band energies, 2 runs (6 atoms, 50 k-points, bands at 5 k-points, spin-polarised): 52 s to 1.7 min each on 16 vCPUs (AMD EPYC).", "PBEsol+U single point, 2 runs (6 atoms, 36 k-points, spin-polarised): 2 s each on 4 vCPUs (AMD EPYC).", "PBEsol+U search for the lowest filling of the orbitals (6 atoms, 36 k-points, spin-polarised, light settings): 8 s on 4 vCPUs (AMD EPYC).", "Together these used 42 vCPU-minutes."]}}